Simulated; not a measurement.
{"formula": "Fe6GaGe", "space_group": "P4/mmm", "property": "relaxed structure and formation energy", "method": {"name": "r²SCAN", "program": "dft", "known_error": "On magnetic metals in our tests, it missed measured formation enthalpies by 0.08 eV per atom and volumes by 2% on average. Its competing phases and elements may have used one too. Put on one zero, their energies agreed within 0.13 meV per atom in nine of ten, but about one magnetic run in fifty ended in another state."}, "notes": ["A learned potential took the relaxation's first steps, and DFT finished it. No distortion of lower symmetry was looked for, except any that an order of spins or orbitals brings, so the crystal may be unstable against one.", "The hull is built from a list of measured and predicted phases of these elements, in the same method. Most of those were relaxed by a learned potential and then loosely by DFT, which in a few left the potential's cell as it was.", "In our tests the cohesive energies of 22 transition metals missed by 0.4 eV per atom on average, and a compound carries its elements' errors in proportion.", "The states at the Fermi level are averaged over about 0.1 eV.", "A label such as Fe1 counts that element's sites, in the structure's order.", "The formation energy is relative to ferromagnetic bcc Fe, α-Ga and diamond Ge.", "r²SCAN puts the magnetic metals Cr, Fe and Co too low in energy beside many of their compounds, so one that has been made can seem unstable, most of all where that element is among its competing phases. In our tests, the formation energies of CoSb, Co₂P, Zr₂Co, HfCo₂, FeGe, FeSi and Cr₃Si lay about 0.1 to 0.2 eV per atom above measured ones, but those of Pt's alloys with Cr or Fe (CrPt₃, FePt, FePt₃ and Fe₃Pt) lay about as far below.", "r²SCAN can give a metal moments that are too large, or that the real one lacks, and can choose the wrong order."], "caution": "Some of these results are doubtful; see the notes after them.", "values": {"formation_energy_eV_per_atom": -0.053, "energy_above_hull_meV_per_atom": 49, "cohesive_energy_eV_per_atom": 4.39, "band_gap_eV": 0.0, "states_at_fermi_level_per_eV_per_atom": 0.54, "unenhanced_sommerfeld_coefficient_mJ_per_K2_per_mol_of_atoms": 1.28, "density_g_per_cm3": 8.19, "volume_Å3_per_atom": 12.1, "magnetic_order": "ferromagnetic", "kind_of_order_is_decided_in_this_method": true, "net_moment_μB_per_formula_unit": 15.0, "dimensions_of_bonding": 3, "is_polar": false, "nearest_neighbours_Å": {"Fe–Fe": 2.5, "Fe–Ge": 2.5, "Fe–Ga": 2.52}, "neighbours": {"Fe1": "8 Fe at 2.50 Å and 2 Ga at 2.68 Å", "Fe2": "8 Fe at 2.52 Å and 2 Ge at 2.68 Å", "Fe3": "6 Fe at 2.50 to 2.71 Å, 2 Ge at 2.50 Å and 2 Ga at 2.52 Å", "Ga": "10 Fe (8 at 2.52 and 2 at 2.68 Å)", "Ge": "10 Fe (8 at 2.50 and 2 at 2.68 Å)"}, "lowest_mixture_of_other_formulas": [{"formula": "Fe15GaGe4", "space_group": "P4/mmm", "share_of_atoms": 0.625, "formation_energy_eV_per_atom": -0.086, "structure_is_from": "Alexandria"}, {"formula": "Fe3Ga", "space_group": "Pm-3m", "share_of_atoms": 0.375, "formation_energy_eV_per_atom": -0.126, "structure_is_from": "the Materials Project"}], "energy_above_that_mixture_meV_per_atom": 48}, "structure": {"cell": {"a": 4.249, "c": 5.363}, "sites": [["Fe", "1a", 0, 0, 0], ["Fe", "1d", 0.5, 0.5, 0.5], ["Fe", "4i", 0, 0.5, 0.2471], ["Ga", "1b", 0, 0, 0.5], ["Ge", "1c", 0.5, 0.5, 0]], "relaxed_in": "r²SCAN", "before_relaxation": {"source": "a calculated one from the Open Quantum Materials Database", "space_group": "P4/mmm", "cell": {"a": 4.055, "c": 5.733}, "sites": [["Fe", "1a", 0, 0, 0], ["Fe", "1d", 0.5, 0.5, 0.5], ["Fe", "4i", 0, 0.5, 0.2473], ["Ga", "1b", 0, 0, 0.5], ["Ge", "1c", 0.5, 0.5, 0]]}}, "notes_on_the_results": {"notes": ["In a separate calculation of its elastic constants at 0 K, a strain lowered the structure's energy, so it came out mechanically unstable. These values are for it undistorted.", "The crystal lies 49 meV per atom above another structure of this formula, one built by analogy with a form of Ni₆AlGe, in space group P4/mmm too but with its atoms arranged differently. That structure has a formation energy of −0.102 eV per atom and 12.1 Å³ per atom, and is listed with 8 atoms in its primitive cell. On its own mesh of k-points, that structure's gap is zero in r²SCAN."]}, "run_times": {"relaxation_and_ground_state": ["The learned potential PET-OMat, first guess at the structure, which DFT may not use (8 atoms): 8 s on 4 vCPUs (Intel Xeon).", "r²SCAN single point, 17 runs: from 4 s (8 atoms, 490 k-points, light settings) to 1.7 min (16 atoms, 245 k-points, spin-polarised, light settings) on 4 vCPUs, summing to 7.5 min.", "r²SCAN single point, 4 runs (16 atoms, spin-polarised): from 8 s to 21 s (both of those: 250 k-points, light settings) on 16 vCPUs, summing to 67 s.", "r²SCAN relaxation, 2 runs (spin-polarised, 8 steps): 36 s (8 atoms, 392 k-points) and 74 s (16 atoms, 210 k-points) on 4 vCPUs.", "r²SCAN relaxation, 4 runs (16 atoms, spin-polarised): from 19 s (180 k-points, 7 steps) to 44 s (200 k-points, 5 steps) on 16 vCPUs, summing to 2.0 min.", "r²SCAN single point (8 atoms, 490 k-points, spin-polarised, light settings): 16 s on 4 vCPUs (AMD EPYC 9R45).", "r²SCAN single point with band energies (8 atoms, 864 k-points, bands at 205 k-points, spin-polarised): 35 s on 4 vCPUs (AMD EPYC).", "Together these used 92 vCPU-minutes."]}}